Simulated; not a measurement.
{"formula": "Sc2Ir5AlSi2", "space_group": "P4/mbm", "property": "plasma frequency and Fermi velocity", "method": {"name": "r²SCAN", "program": "The DFT code and BoltzTraP2 26.3.1", "known_error": "In our tests on 28 metals, its plasma frequencies missed the measured ones by 13% in the median and were mostly too high, most of all in the magnets Fe and FeSn, at 1.7 and 2.6 times the measured."}, "notes": ["BoltzTraP2 interpolated the bands from 1188 irreducible k-points. The sums over the Fermi surface are at 300 K, without spin–orbit coupling. The plasma frequency is Drude's, unscreened. All electrons are taken to have one mean free path λ, which isn't calculated. Correlations that make electrons heavier are left out."], "caution": "Some of these results are doubtful; see the notes after them.", "values": {"plasma_frequency_eV": 4.44, "rms_fermi_velocity_1e5_m_per_s": 6.69, "resistivity_times_mean_free_path_1e-16_ohm_m2": 17.6, "lowest_plasma_frequency_eV": 1.77, "highest_plasma_frequency_eV": 7.28, "resistivity_times_mean_free_path_along_best_axis_1e-16_ohm_m2": 6.85, "resistivity_times_mean_free_path_along_worst_axis_1e-16_ohm_m2": 81.4}, "structure": {"cell": {"a": 9.393, "c": 3.416}, "sites": [["Sc", "4g", 0.1734, 0.6734, 0], ["Ir", "2c", 0, 0.5, 0.5], ["Ir", "8j", 0.0697, 0.207, 0.5], ["Al", "2a", 0, 0, 0], ["Si", "4g", 0.3733, 0.8733, 0]], "relaxed_in": "r²SCAN", "starting_structure": "a calculated one from the Alexandria database"}, "ground_state": {"method": "r²SCAN", "program": "dft", "energy_above_hull_meV_per_atom": 45, "magnetic_order": "none"}, "notes_on_the_results": {"notes": ["The plasma frequency is 1.77 eV in the ab plane and 7.28 along c, with a root mean square of 4.44. On their own k-mesh, these sums have 0.25 states per eV and atom at the Fermi level.", "The resistivity times λ is 81.4 × 10⁻¹⁶ Ω m² in the ab plane and 6.85 along c, with a harmonic mean of 17.6.", "Its free electrons move almost only along one direction. Such a metal often opens a gap by a Peierls distortion, which needs a larger cell or less symmetry than the relaxation allows."]}, "run_times": {"this_property": ["r²SCAN single point with band energies, 10 runs (20 atoms, 144 k-points): from 20 s (bands at 190 k-points) to 47 s (bands at 594 k-points) on 16 vCPUs, summing to 5.3 min.", "BoltzTraP2, band interpolation and Boltzmann transport, 5 runs (20 atoms): from 3 s (11 bands, 40 irreducible k-points) to 13 s (12 bands, 1,188 irreducible k-points) on 4 vCPUs (Intel Xeon), summing to 27 s.", "Together these used 86 vCPU-minutes."]}}